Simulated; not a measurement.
{"formula": "Ca2Ag3InGe4", "space_group": "P-4m2", "property": "electric field gradients and quadrupole couplings", "method": {"name": "r²SCAN", "program": "dft", "known_error": "In our tests on 74 crystals, 83 quadrupole couplings of various elements lay typically 10% from the measured ones, and within 25% four times in five, though small ones can be far off."}, "notes": ["The gradients are for atoms at rest. Vzz is the tensor's principal value of largest size. A coupling is the size of eQVzz/h, for the isotope's tabulated quadrupole moment Q (Stone, IAEA, INDC(NDS)-0833, 2021). A site's number counts its element's sites in the structure's order.", "Spin–orbit coupling is left out, which can move the gradients at and beside In. In our tests it moved some heavy elements' by next to nothing, and Bi's in Bi₂Se₃ by over half."], "values": {"sites": {"Ca": {"Vzz_1e21_V_per_m2": 1.24, "asymmetry": 0.29, "isotope": "43Ca", "quadrupole_coupling_size_MHz": 1.22, "highest_NQR_line_MHz": 0.26}, "Ag1": {"Vzz_1e21_V_per_m2": -3.89, "asymmetry": 0.0}, "Ag2": {"Vzz_1e21_V_per_m2": -6.19, "asymmetry": 0.19}, "In": {"Vzz_1e21_V_per_m2": -4.28, "asymmetry": 0.0, "Vzz_axis": "along c", "isotope": "115In", "quadrupole_coupling_size_MHz": 79.9, "highest_NQR_line_MHz": 13.3}, "Ge1": {"Vzz_1e21_V_per_m2": -10.5, "asymmetry": 0.0, "isotope": "73Ge", "quadrupole_coupling_size_MHz": 49.9, "highest_NQR_line_MHz": 8.31}, "Ge2": {"Vzz_1e21_V_per_m2": -10.6, "asymmetry": 0.0, "isotope": "73Ge", "quadrupole_coupling_size_MHz": 50.4, "highest_NQR_line_MHz": 8.39}, "Ge3": {"Vzz_1e21_V_per_m2": -3.17, "asymmetry": 0.56, "isotope": "73Ge", "quadrupole_coupling_size_MHz": 15.0, "highest_NQR_line_MHz": 2.44}}}, "structure": {"cell": {"a": 4.269, "c": 11.674}, "sites": [["Ca", "2g", 0, 0.5, 0.2559], ["Ag", "1a", 0, 0, 0], ["Ag", "2g", 0, 0.5, 0.6382], ["In", "1b", 0.5, 0.5, 0], ["Ge", "1c", 0.5, 0.5, 0.5], ["Ge", "1d", 0, 0, 0.5], ["Ge", "2g", 0, 0.5, 0.8533]], "relaxed_in": "r²SCAN", "starting_structure": "a guess, made by putting other elements into a known structure and scaling its cell"}, "ground_state": {"method": "r²SCAN", "program": "dft", "energy_above_hull_meV_per_atom": 87, "magnetic_order": "none"}, "notes_on_the_results": {"notes": ["By Löwdin's projections, In's p orbital along the axis of Vzz holds 0.74 electrons, and the two across it 0.71 each on average. These counts move charge from anions to cations, so they compare only between sites with like neighbours, and to about 0.03 electron. In our tests an imbalance of under 0.2 electron followed the gradient poorly.", "At Ca, Ag1, Ag2, Ge1, Ge2 and Ge3, a coarser mesh of k-points may change the gradient by up to a quarter, or by 0.04 × 10²¹ V/m² where it is small."]}, "run_times": {"this_property": ["r²SCAN single point with electric field gradients (10 atoms, 1,960 k-points): 32 s on 16 vCPUs (Intel Xeon).", "r²SCAN single point with electric field gradients (10 atoms, 864 k-points): 45 s on 4 vCPUs (AMD EPYC).", "r²SCAN single point (10 atoms, 384 k-points): 36 s on 4 vCPUs (AMD EPYC).", "Together these used 14 vCPU-minutes."]}}